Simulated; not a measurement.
{"formula": "FeNi5", "space_group": "Cmmm", "property": "orbital make-up of the electronic states", "method": {"name": "r²SCAN, with Löwdin's projections of the states", "program": "our DFT code", "known_error": "In our tests on 61 crystals, our DFT code and VASP agreed within 0.05 eV on a centre and 1 point on a share nine times in ten, but another choice of orbitals often changes a share by 10 to 60% of itself, and typically moves a centre by 0.1 eV, or by 0.3 for an early metal's d and 0.7 for a metal's p."}, "notes": ["Our DFT code projects the states on free atoms' orbitals, made orthogonal by Löwdin's method, and our own script averages over energy, so counts and shares are approximate.", "A shell's centre is the mean energy of the middle 80% of its filled states, over all its element's atoms, and its marks are the means around their 10% and 90% points. Its count includes its share of the bonds, so a formally empty shell has one too.", "Energies are from the Fermi level, and states are counted down to −12 eV. A shell may have gaps between its marks, so its centre is a mean and needn't be a level. Weight in a distant band can pull a mark far out, and the centre too.", "Densities of states are of both spins, and are converged to about 5%, except beside narrow peaks and in dips. Those at the Fermi level are averaged over about 0.1 eV, so beside a steep edge they take in its tail.", "The rest of the states lies in shells that aren't named, such as most elements' outer s, or in no orbital, as between the atoms. Most metals' empty p shells aren't projected on, so their neighbours' counts and shares take in part of that weight.", "The remaining notes are on the crystal's structure and ground state.", "r²SCAN puts the magnetic metals Cr, Fe and Co too low in energy beside many of their compounds, so one that has been made can seem unstable, most of all where that element is among its competing phases.", "r²SCAN can give a metal moments that are too large, or that the real one lacks, and can choose the wrong order."], "values": {"filled_shells": {"Fe 3d": {"electrons_per_atom": 6.6, "centre_eV": -3.68, "lower_mark_eV": -5.4, "upper_mark_eV": -1.4}, "Ni 3d": {"electrons_per_atom": 8.8, "centre_eV": -2.4, "lower_mark_eV": -4.4, "upper_mark_eV": -0.9}}, "states_at_the_fermi_level_per_eV_per_atom": 0.61, "mean_states_per_eV_per_atom_in_ranges_from_the_fermi_level": {"−1.5 to 0 eV": 1.52, "−0.3 to 0 eV": 0.64, "0 to 0.3 eV": 0.81, "0 to 1.5 eV": 0.85}, "shares_at_the_fermi_level_percent": {"Ni 3d": 77, "Fe 3d": 8, "the rest": 15}, "states_at_the_fermi_level_per_eV_per_atom_of_its_element": {"Fe 3d": 0.3, "Ni 3d": 0.56}}, "structure": {"cell": {"a": 3.505, "b": 10.454, "c": 3.514}, "sites": [["Fe", "2a", 0, 0, 0], ["Ni", "2c", 0.5, 0, 0.5], ["Ni", "4i", 0, 0.335, 0], ["Ni", "4j", 0, 0.1676, 0.5]], "relaxed_in": "r²SCAN", "starting_structure": "a calculated one from the Alexandria database"}, "ground_state": {"method": "r²SCAN", "program": "our DFT code", "energy_above_hull_meV_per_atom": 3, "magnetic_order": "ferromagnetic"}, "notes_on_the_results": {"notes": ["Within 1.5 eV of the Fermi level the density of states, per eV and atom and averaged over about 0.1 eV, is highest (3.15) at −1.30 eV. Within 1.5 eV of the Fermi level it is lowest (0.47) at +1.45 eV."]}, "run_times": {"this_property": ["Our DFT code, r²SCAN single point with density of states (6 atoms, 1,210 k-points, 7,600-point k-mesh for the density of states, spin-polarised): 51 s on 16 vCPUs (AMD EPYC)."]}}